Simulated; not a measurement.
{"formula": "GdMgZn2", "space_group": "Fm-3m", "property": "magnetic ground state among collinear orders", "method": {"name": "r²SCAN", "program": "dft", "known_error": "On compounds whose moments are Gd's in our tests, it told rightly whether a magnet has a net moment or is an antiferromagnet in 74 of 88, and gave a net moment to 14 of the 68 antiferromagnets. Its competing phases and elements may have used any of our builds. Put on one zero, their energies agreed within 0.13 meV per atom in nine of ten, but about one magnetic run in fifty ended in another state."}, "notes": ["The moments are spins alone, and a site's is that within a sphere whose radius is about 0.4 of its atom's shortest bond.", "r²SCAN can choose the wrong magnetic order in a metal."], "caution": "Some of these results are doubtful; see the notes after them.", "values": {"magnetic_order": "antiferromagnetic", "kind_of_order_is_decided_in_this_method": true, "net_moment_μB_per_formula_unit": 0.0, "site_moments_μB": {"Gd": [7.15, -7.15]}, "list_of_orders": [{"order": "the ground state's order (spins opposed in half of the Gd–Gd pairs at 4.83 Å and all at 6.83 Å)", "energy_meV_per_magnetic_atom": -33}, {"order": "spins opposed in 2/3 of the Gd–Gd pairs at 4.83 Å and none at 6.83 Å", "energy_meV_per_magnetic_atom": -27}, {"order": "spins opposed in 2/3 of the Gd–Gd pairs at 4.83 Å and 1/3 at 6.83 Å", "energy_meV_per_magnetic_atom": -23}, {"order": "parallel spins", "energy_meV_per_magnetic_atom": 0}]}, "structure": {"cell": {"a": 6.826}, "sites": [["Gd", "4a", 0, 0, 0], ["Mg", "4b", 0.5, 0.5, 0.5], ["Zn", "8c", 0.25, 0.25, 0.25]], "relaxed_in": "r²SCAN", "starting_structure": "a calculated one from the Materials Project"}, "ground_state": {"method": "r²SCAN", "program": "dft", "energy_above_hull_meV_per_atom": 0}, "notes_on_the_results": {"notes": ["By their coarse meshes of k-points, the list's energies can be several meV off.", "Spins are opposed in half of the Gd–Gd pairs at 4.83 Å. The spins form alternating (111) layers, 3.9 Å apart.", "This is the lowest state found from four collinear starts. The list's distances and energies, per Gd, are from rougher runs with fewer k-points, on the structure relaxed from parallel spins. With the two compared states relaxed and with the full k-points, this state lies 35 meV per Gd below parallel spins.", "In its magnetic order, a distortion strains the crystal by up to 0.3% and shifts atoms by up to 0.01 Å, which is averaged out in the structure that is given."]}}